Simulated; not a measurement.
{"formula": "SrZn2Sb2", "space_group": "Pnma", "property": "Bader charges", "method": {"name": "r²SCAN+rVV10, with Bader's analysis of the density", "program": "our DFT code", "known_error": "In our tests on over 100 crystals, our DFT code's and VASP's mean charges of an element differed by 0.01 e in the median, and by about 0.3 e at most, in perchlorates, where our DFT code's match a calculation with all the electrons."}, "notes": ["Sites are numbered by element in the order of the structure's list, and are given only where an element's atoms differ by 0.05 e or more.", "A Bader charge is not an oxidation state: in a salt it's usually smaller, and in an alloy it also counts how the atoms share the space.", "Our own script averages the atoms' charges, and gives any maximum of the density on a bond between two like atoms of a non-metal or metalloid to those atoms.", "The values leave out spin–orbit coupling.", "The remaining notes are on the crystal's structure and ground state.", "With spin–orbit coupling a gap in r²SCAN+rVV10 is usually too narrow, so it needn't be nearer the real one than the gap without."], "caution": "The crystal's structure or ground state is in some doubt; see the notes after the results.", "structure": {"cell": {"a": 10.352, "b": 4.383, "c": 11.46}, "sites": [["Sr", "4c", 0.2556, 0.25, 0.1926], ["Zn", "4c", 0.0656, 0.25, 0.889], ["Zn", "4c", 0.0816, 0.25, 0.4574], ["Sb", "4c", 0.3363, 0.25, 0.4787], ["Sb", "4c", 0.4681, 0.25, 0.8256]], "relaxed_in": "r²SCAN+rVV10", "starting_structure": "a guess, made by putting other elements into another crystal's structure, and relaxing or resizing it with learned potentials"}, "values": {"mean_charges_e": {"Sr": 1.45, "Zn": 0.26, "Sb": -0.98}, "charges_of_unlike_sites_e": {"Sb1": -0.95, "Sb2": -1.01}, "mean_basin_volumes_Å3": {"Sr": 21.0, "Zn": 17.6, "Sb": 36.9}}, "ground_state": {"method": "r²SCAN+rVV10", "program": "our DFT code", "energy_above_hull_meV_per_atom": 18, "magnetic_order": "none"}, "notes_on_the_results": {"notes": ["The remaining notes are on the crystal's structure and ground state.", "The crystal lies 18 meV per atom above another structure of this formula, a measured one (COD 7221361) in space group P-3m1.", "In r²SCAN+rVV10, a gap as narrow as this crystal's is often half the real one, or less."]}, "run_times": {"this_property": ["Our DFT code, r²SCAN+rVV10 single point with Bader charges (20 atoms, 84 k-points): 23 s on 16 vCPUs (Intel Xeon)."]}}